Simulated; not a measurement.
{"formula": "NiGeIrO6", "space_group": "P-31c", "property": "band gap and magnetic moments under pressure", "method": {"name": "r²SCAN+U (U = 2.4 eV on Ni), from cells of slightly less and more volume with the shape and atoms relaxed, at 0 K", "program": "dft", "known_error": "In our tests of r²SCAN on nine mostly stiff crystals without moments, the gap's dE/d ln V was on average 1.0 eV from the measured one and its dE/dP 7 meV per GPa, though a soft crystal's error per GPa can be many times that, and those tests say nothing of a magnet's slopes."}, "notes": ["The slopes leave out spin–orbit coupling, which can change them.", "The remaining notes are on the crystal's structure and ground state.", "The magnetic orders were compared without spin–orbit coupling, which is strong on Ir, and can change which is lowest.", "r²SCAN+U can choose the wrong magnetic order, or give one to a crystal that really has none."], "caution": "The crystal's structure or ground state is in some doubt; see the notes after the results.", "values": {"gap_slope_with_pressure_meV_per_GPa": -12.2, "gap_slope_with_log_volume_eV": 1.84, "least_direct_gap_slope_with_log_volume_eV": 1.62, "log_moment_slope_with_log_volume": 0.47, "hydrostatic_bulk_modulus_GPa": 150}, "structure": {"cell": {"a": 4.97, "c": 8.664}, "sites": [["Ni", "2b", 0, 0, 0], ["Ge", "2c", "1/3", "2/3", 0.25], ["Ir", "2d", "2/3", "1/3", 0.25], ["O", "12i", 0.0059, 0.3547, 0.1323]], "relaxed_in": "r²SCAN+U (U = 2.4 eV on Ni)", "starting_structure": "a calculated one from the Alexandria database"}, "ground_state": {"method": "r²SCAN+U", "program": "dft", "energy_above_hull_meV_per_atom": 89, "band_gap_eV": 0.33, "band_gap_with_spin_orbit_eV": 0.27, "magnetic_order": "antiferromagnetic"}, "notes_on_the_results": {"notes": ["With 1% less and more volume (steps of 0.01 in ln V), and the shape and atoms relaxed, in the same magnetic order, the pressure changes by +1.54 and −1.46 GPa, which is a bulk modulus of 150 GPa. Each 1% of volume changes a by 0.19% and c by 0.62%.", "The r²SCAN+U gap changes by −19 meV when squeezed and by +18 meV when stretched, so dE/d ln V is 1.84 eV and dE/dP is −12.2 meV per GPa.", "The least direct gap changes by −16 meV when squeezed and by +16 meV when stretched, so its dE/d ln V is 1.62 eV and its dE/dP is −10.8 meV per GPa.", "The integral of the spin density's size, which is 0.48 μB per atom, changes by −0.48% when squeezed and by +0.46% when stretched, so d ln m/d ln V is 0.47.", "The remaining notes are on the crystal's structure and ground state.", "The ground state's band edges weren't searched for again with spin–orbit coupling, so its gap with that may be too wide.", "The crystal has moments on Ir, which has no U, and in our tests on such compounds the gap in r²SCAN+U was typically a third of HSE06's."]}, "run_times": {"this_property": ["r²SCAN+U relaxation in a fixed cell, 7 runs (36 atoms, 108 k-points, spin-polarised): from 48 s (1 step) to 2.5 min (6 steps) on 16 vCPUs (Intel Xeon), summing to 12 min.", "r²SCAN+U single point with band energies, 3 runs (36 atoms, 108 k-points, bands at 59 k-points, spin-polarised): 69 to 93 s each on 16 vCPUs (Intel Xeon), summing to 4.1 min.", "Together these used 4.2 vCPU-hours."]}}